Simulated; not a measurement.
{"formula": "InAl4Sb5", "space_group": "Imm2", "property": "surface energy and band edges", "of": {"face": "(1 1 0)", "terminations": ["In, with Sb at 0.45 Å beneath it as cut", "Sb, with Al at 0.42 Å, Sb at 0.84 Å, Al at 1.26 Å, Sb at 1.70 Å and Al at 2.15 Å beneath it as cut"]}, "method": {"name": "r²SCAN+rVV10 on a slab, with HSE06 for the band edges that are marked so", "program": "dft", "known_error": "We haven't tested such a face's values against measurement."}, "notes": ["The surface stress is rough: in our test on one face of a metal, it went from 0.8 to 1.9 N/m with the mesh and the thickness.", "The cut breaks 5.7 Al–Sb (2.67 to 2.68 Å) and 2.9 In–Sb (2.79 to 2.82 Å) bonds per nm², for the two new faces together.", "The slab's two sides differ, so its energy and stress are their means, and any pair of numbers is in the order of the terminations.", "The slab is bare and stoichiometric. A learned potential (PET-OMat) chose its cut and starting positions, from which r²SCAN+rVV10 relaxed it, with its middle held. A reconstruction may have been missed.", "The remaining notes are on the crystal's structure and ground state.", "The gap in r²SCAN+rVV10 is typically 20 to 30% too narrow, by our tests.", "With spin–orbit coupling a gap in r²SCAN+rVV10 is usually too narrow, so it needn't be nearer the real one than the gap without."], "caution": "Some of these results are doubtful; see the notes after them.", "values": {"mean_surface_energy_J_per_m2": 0.88, "ionisation_energy_eV": null, "electron_affinity_eV": null, "mean_tensile_surface_stress_averaged_over_directions_N_per_m": 1.3, "outer_atoms_move_out_from_slab_middle_A": [{"In": -0.86}, {"Sb": -0.17}]}, "structure": {"cell": {"a": 4.401, "b": 22.021, "c": 6.23}, "sites": [["In", "2a", 0, 0, 0], ["Al", "4d", 0, 0.2021, 0.0005], ["Al", "4d", 0, 0.3975, 0.9989], ["Sb", "2b", 0, 0.5, 0.2244], ["Sb", "4d", 0, 0.1053, 0.2564], ["Sb", "4d", 0, 0.3, 0.2548]], "relaxed_in": "r²SCAN+rVV10", "starting_structure": "a calculated one, made by putting other elements into a structure from the Materials Project or the Crystallography Open Database and relaxing it with the learned potential PET-OMat", "slab": {"atoms": 50, "thickness_A": 21.6, "surface_cell": {"a": 6.23, "b": 11.65, "gamma": 105.5}}}, "ground_state": {"method": "r²SCAN+rVV10", "program": "dft", "energy_above_hull_meV_per_atom": 3, "magnetic_order": "none"}, "notes_on_the_results": {"notes": ["Once relaxed, the slab seems to have an electric field inside, which tilts its levels from one face to the other. So its levels are unreliable, and aren't given as values.", "Relaxing forms new In–Al bonds of 2.96 Å.", "It moves In atoms by up to 1.6 Å, so the values are of a face that has rearranged, and may no longer end as it was cut.", "The slab has no gap, because its faces have states of their own or charge passes between them. Moments or a larger reconstruction could open a gap and lower the energy.", "The values leave out spin–orbit coupling, which takes the crystal's gap from 1.28 to 1.10 eV, and can move both band edges.", "Another cut of this face gives 0.85 J/m²."]}, "run_times": {"this_property": ["The learned potential PET-OMat, first guess at the structure, which DFT may not use (10 atoms): 9 s on 4 vCPUs (AMD EPYC).", "The learned potential PET-OMat, screening and relaxations of candidate slabs, 4 runs (at most 128 atoms): from 78 s (1 face) to 4.2 min (14 faces) on 16 vCPUs, summing to 9.2 min.", "r²SCAN+rVV10 single point, 29 runs: from 9 s (20 atoms, 36 k-points) to 7.1 min (100 atoms, 28 k-points, cell with vacuum) on 16 vCPUs (AMD EPYC), summing to 50 min.", "r²SCAN+rVV10 single point, 9 runs (10 atoms): from 12 s (48 k-points) to 32 s (140 k-points) on 4 vCPUs (AMD EPYC), summing to 2.7 min.", "r²SCAN+rVV10 relaxation in a fixed cell, 3 runs (10 atoms, 12 k-points, cell with vacuum, 4 steps): 18 to 20 s each on 4 vCPUs (AMD EPYC), summing to 57 s.", "r²SCAN+rVV10 relaxation in a fixed cell, 11 runs (cell with vacuum): from 18 s (20 atoms, 20 k-points, 4 steps) to 10 min (80 atoms, 20 k-points, 7 steps) on 16 vCPUs (AMD EPYC), summing to 23 min.", "r²SCAN+rVV10 single point with band energies, 5 runs (cell with vacuum): from 29 s (20 atoms, 35 k-points, bands at 26 k-points) to 7.0 min (80 atoms, 35 k-points, bands at 17 k-points) on 16 vCPUs (AMD EPYC), summing to 14 min.", "r²SCAN+rVV10 single point with band energies, 2 runs (10 atoms, bands at 1 k-point): 9 s (25 k-points) and 13 s (64 k-points) on 4 vCPUs (AMD EPYC).", "HSE06 single point with band energies (10 atoms, 64 k-points, bands at 3 k-points): 66 s on 16 vCPUs (AMD EPYC).", "HSE06 single point, 4 runs (cell with vacuum): from 77 s (10 atoms, 12 k-points) to 19 min (30 atoms, 8 k-points) on 16 vCPUs (AMD EPYC), summing to 24 min.", "HSE06 single point, 2 runs (60 atoms, cell with vacuum): 42 min (3 k-points) and 52 min (6 k-points) on 32 vCPUs (AMD EPYC).", "Together these used 83 vCPU-hours.", "These runs were for 8 cuts of its faces together."]}}